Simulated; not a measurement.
{"formula": "KP3O8", "space_group": "P-3", "property": "spin–orbit splittings at the band edges", "method": {"name": "r²SCAN with spin–orbit coupling", "program": "dft", "known_error": "In our tests on 11 semiconductors with no atom heavier than tellurium, r²SCAN's split-off energies were typically 5% under the measured ones (in Carrier and Wei, arXiv:cond-mat/0403409), while its gaps are usually too narrow, and its spin splittings have had only one test against measurement (Sakano et al., arXiv:1205.3005)."}, "notes": ["The bands, and so the gap, were made self-consistent with spin–orbit coupling, with no atom moved.", "The crystal has an inversion, which with time reversal keeps every level twofold, so no band's spins are split.", "The remaining notes are on the crystal's structure and ground state.", "The gap in r²SCAN is typically 20 to 30% too narrow, by our tests."], "values": {"r²SCAN_gap_without_the_coupling_eV": 6.06, "r²SCAN_gap_with_the_coupling_eV": 6.05, "valence_top_at": "A", "conduction_bottom_at": "Γ", "valence_spin_splitting_meV": 0, "valence_spin_splitting_coefficient_α_eV_Å": 0, "conduction_spin_splitting_meV": 0, "conduction_spin_splitting_coefficient_α_eV_Å": 0}, "structure": {"cell": {"a": 4.516, "c": 8.42}, "sites": [["K", "1a", 0, 0, 0], ["P", "1b", 0, 0, 0.5], ["P", "2d", "1/3", "2/3", 0.3144], ["O", "2d", "1/3", "2/3", 0.139], ["O", "6g", 0.0425, 0.3214, 0.3818]], "relaxed_in": "r²SCAN", "starting_structure": "a calculated one from the Alexandria database"}, "ground_state": {"method": "r²SCAN", "program": "dft", "energy_above_hull_meV_per_atom": 11, "magnetic_order": "none"}, "notes_on_the_results": {"notes": ["Without the coupling, neither edge is a threefold level that lies clear of the other bands, so no split-off energy is given."]}, "run_times": {"this_property": ["r²SCAN+SOC single point with band energies (12 atoms, 75 k-points, with a search for the band edges over many further k-points): 5 s on 16 vCPUs (AMD EPYC)."]}}